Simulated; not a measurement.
{"formula": "Mn2GaC", "space_group": "P6_3/mmc", "property": "orbital make-up of the electronic states", "method": {"name": "r²SCAN, with Löwdin's projections of the states", "program": "our DFT code", "known_error": "In our tests on 61 crystals, our DFT code and VASP agreed within 0.05 eV on a centre and 1 point on a share nine times in ten, but another choice of orbitals often changes a share by 10 to 60% of itself, and typically moves a centre by 0.1 eV, or by 0.3 for an early metal's d and 0.7 for a metal's p."}, "notes": ["Our DFT code projects the states on free atoms' orbitals, made orthogonal by Löwdin's method, and our own script averages over energy, so counts and shares are approximate.", "A shell's centre is the mean energy of the middle 80% of its filled states, over all its element's atoms, and its marks are the means around their 10% and 90% points. Its count includes its share of the bonds, so a formally empty shell has one too.", "Energies are from the Fermi level, and states are counted down to −12 eV, or −17 for Ga 4s, Ga 4p and C 2p. A shell may have gaps between its marks, so its centre is a mean and needn't be a level. Weight in a distant band can pull a mark far out, and the centre too.", "Densities of states are of both spins, and are converged to about 5%, except beside narrow peaks and in dips. Those at the Fermi level are averaged over about 0.1 eV, so beside a steep edge they take in its tail.", "The rest of the states lies in shells that aren't named, such as most elements' outer s, or in no orbital, as between the atoms. Most metals' empty p shells aren't projected on, so their neighbours' counts and shares take in part of that weight.", "The remaining notes are on the crystal's structure and ground state.", "r²SCAN can give a metal moments that are too large, or that the real one lacks, and can choose the wrong order."], "values": {"filled_shells": {"Mn 3d": {"electrons_per_atom": 5.6, "centre_eV": -2.92, "lower_mark_eV": -5.7, "upper_mark_eV": -1.0}, "Ga 4s": {"electrons_per_atom": 1.2, "centre_eV": -6.86, "lower_mark_eV": -10.2, "upper_mark_eV": -3.0}, "Ga 4p": {"electrons_per_atom": 2.4, "centre_eV": -3.96, "lower_mark_eV": null, "upper_mark_eV": -1.1}, "C 2p": {"electrons_per_atom": 3.4, "centre_eV": -5.38, "lower_mark_eV": -7.2, "upper_mark_eV": -3.1}}, "states_at_the_fermi_level_per_eV_per_atom": 0.39, "mean_states_per_eV_per_atom_in_ranges_from_the_fermi_level": {"−1.5 to 0 eV": 0.48, "−0.3 to 0 eV": 0.36, "0 to 0.3 eV": 0.3, "0 to 1.5 eV": 0.48}, "shares_at_the_fermi_level_percent": {"Mn 3d": 85, "Ga 4p": 7, "C 2p": 2, "Ga 4s": 1, "the rest": 5}, "states_at_the_fermi_level_per_eV_per_atom_of_its_element": {"Mn 3d": 0.65, "Ga 4s": 0.009, "Ga 4p": 0.11, "C 2p": 0.038}}, "structure": {"cell": {"a": 2.881, "c": 12.56}, "sites": [["Mn", "4f", "1/3", "2/3", 0.5855], ["Ga", "2c", "1/3", "2/3", 0.25], ["C", "2a", 0, 0, 0]], "relaxed_in": "r²SCAN", "starting_structure": "a calculated one, made by putting other elements into a structure from the Materials Project or the Crystallography Open Database and relaxing it with the learned potential PET-OMat"}, "ground_state": {"method": "r²SCAN", "program": "our DFT code", "energy_above_hull_meV_per_atom": 0, "magnetic_order": "antiferromagnetic"}, "notes_on_the_results": {"notes": ["Part of Ga 4p lies far down, among the s bands, which pull its lower mark down to −8.7 eV, so that isn't given as a value.", "Within 1.5 eV of the Fermi level the density of states, per eV and atom and averaged over about 0.1 eV, is highest (0.83) at −1.35 eV. It stays above half of that from −2.93 to −0.78 eV, which reaches beyond those 1.5 eV. Within 1.5 eV of the Fermi level it is lowest (0.21) at −0.35 eV."]}, "run_times": {"this_property": ["Our DFT code, r²SCAN single point with density of states (8 atoms, 588 k-points, 4,056-point k-mesh for the density of states, spin-polarised): 24 s on 16 vCPUs (AMD EPYC)."]}}